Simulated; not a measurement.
{"formula": "PbPdO2", "space_group": "Imma", "property": "band gap", "method": {"name": "HSE06, without phonons or spin–orbit coupling, but for the values that name the coupling", "program": "dft", "known_error": "We have no test on such crystals, and in our tests on nine compounds of Pd, Pt or Ir without moments, none an oxide, fluoride or chloride, HSE06 missed the measured gap by 0.3 eV on average, either way."}, "notes": ["The change that spin–orbit coupling makes to the gap is from HSE06 made self-consistent with it.", "Coordinates of k are in the reciprocal axes of the conventional cell."], "caution": "The crystal's structure or ground state is in some doubt; see the notes after the results.", "values": {"band_gap_eV": 0.95, "gap_type": "indirect", "valence_top_at": "zone-boundary point k = (0, 1, 0)", "conduction_bottom_at": "Γ", "least_direct_gap_eV": 1.58, "least_direct_gap_at": "zone-boundary point k = (0, 1, 0)", "band_gap_with_spin_orbit_eV": 0.94, "least_direct_gap_with_spin_orbit_eV": 1.47}, "structure": {"cell": {"a": 5.465, "b": 9.458, "c": 4.711}, "sites": [["Pb", "4e", 0, 0.25, 0.4778], ["Pd", "4a", 0, 0, 0], ["O", "8g", 0.25, 0.5998, 0.25]], "relaxed_in": "r²SCAN", "starting_structure": "a measured one from the Crystallography Open Database"}, "ground_state": {"method": "r²SCAN", "program": "dft", "energy_above_hull_meV_per_atom": 0, "band_gap_eV": 0.0, "band_gap_with_spin_orbit_eV": 0.0, "magnetic_order": "none"}, "notes_on_the_results": {"notes": ["The structure was relaxed as a metal's, since r²SCAN leaves it no gap.", "The remaining notes are on the crystal's structure and ground state.", "The ground state's bands, in r²SCAN, touch or overlap only slightly, and that functional can close a real gap."]}, "run_times": {"this_property": ["HSE06 single point with band energies (8 atoms, 135 k-points, bands at 3 k-points): 21 s on 16 vCPUs (AMD EPYC).", "HSE06 single point (8 atoms, 135 k-points): 25 s on 16 vCPUs (AMD EPYC).", "HSE06+SOC single point with band energies (8 atoms, 135 k-points, bands at 1 k-point): 2.6 min on 16 vCPUs (AMD EPYC).", "Together these used 54 vCPU-minutes."]}}